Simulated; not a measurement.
{"material": "amorphous As₃₅Sb₆Te₅₉", "family": "selector and phase-change alloys", "design": {"base": "Te", "second": "Sb", "second_percent": 6, "third": "As", "third_percent": 35, "fourth": null, "fourth_percent": 0}, "nominal_atomic_percent": {"As": 35.0, "Sb": 6.0, "Te": 59.0}, "method": "One cell of this glass, which learned potentials quenched from the melt and DFT then relaxed. One cell's values scatter about the glass's. The melts were cooled under a load, which was chosen to bring six trial glasses near their measured densities. So fast a quench leaves more disorder than a real glass has, and the composition may really crystallise or unmix. VASP then calculated the cells in r²SCAN+rVV10 at one k-point, without spin. A cell counts as relaxed if no force is over 0.15 eV/Å. A learned potential proposes how the ions follow a strain or a field, and directions in which it slides are pinned. That can leave one cell's modulus a fifth too high. The moduli are Voigt's averages, an upper bound. Neighbours are counted within 0.4 Å of the sum of their covalent radii but not across four-membered rings, and their means are over the atoms. The mean bond length averages each kind of bond's median. The formation energy is from the elements' crystals and molecules, whose runs had their own cutoff and k-meshes, with no correction. The electrons' responses are plain r²SCAN's. The spectrum is of independent electrons on a finer mesh, with the empty bands raised by HSE06's shift. Tauc's line is fitted where α is 100,000 to 400,000 per cm. The index is at 1550 nm, from that spectrum alone. The index leaves out the defects' absorption, below the Tauc gap or under 0.25 eV in r²SCAN. A nearly gapless cell's index can be a fifth from the others'.", "check_against_measurements": {"summary": "Against measurements on chalcogenide films and glasses, this method's mean error, and its root-mean-square error in a change, were: density 3% low and 4% (32 cases, and 1 with no value); Young's modulus 14% low and 20% (32 cases); index 7% high and 11% (18 cases); dielectric constant κ 4% high and 24% (8 cases, and 2 with no value); Tauc gap 22% low and 29% (27 cases). Over amorphous materials of all sorts, they were 1% high and 2% for 50 bond lengths, and 1% high and 13% for 53 coordination numbers. Between like materials the Tauc gap did no better than predicting no change. There were too few cases to judge dielectric constant κ. No formation energy or thermal conductivity was compared.", "properties": {"density": {"bar": "met", "least_change_taken_as_resolved": "10%"}, "Young's modulus": {"bar": "missed, with an error in a change of 20%, against a bar of 13% and 44% for predicting no change", "least_change_taken_as_resolved": "22%"}, "refractive index": {"bar": "missed, with an error in a change of 11%, against a bar of 3.5% and 22% for predicting no change", "least_change_taken_as_resolved": "13%"}, "mean bond length": {"bar": "missed, with an error in a change of 2.7% among films, against a bar of 2% and 22% for predicting no change", "least_change_taken_as_resolved": "4%"}, "mean coordination number": {"bar": "missed, with an error in a change of 13% (15% among films), against a bar of 10% and 69% for predicting no change", "least_change_taken_as_resolved": "17%"}}, "failed": {"Tauc gap, between like materials": "an error in a change of 29%, against a bar of 9% and 24% for predicting no change"}}, "atoms_in_the_cell": {"As": 34, "Sb": 6, "Te": 58}, "density_g_per_cm3": 5.543, "youngs_modulus_gpa": 18.412, "mean_coordination": 2.49, "mean_bond_length_angstrom": 2.702, "formation_energy_ev_per_atom": 0.101, "bulk_modulus_gpa": 17.975, "shear_modulus_gpa": 6.925, "failures": [], "structure_from_the_learned_potential": {"cubic_cell_side_angstrom": 14.628, "positions_angstrom": {"As": [[2.695, 12.926, 9.3], [5.757, 10.471, 8.69], [1.654, 5.017, 1.369], [0.052, 6.658, 6.864], [9.66, 5.661, 2.81], [1.361, 2.671, 0.577], [8.541, 8.568, 9.475], [10.611, 13.955, 8.559], [11.691, 10.318, 3.657], [4.533, 3.344, 13.351], [13.831, 13.735, 5.612], [13.282, 5.458, 1.362], [0.46, 8.342, 3.851], [0.096, 9.927, 7.78], [7.561, 4.542, 2.055], [10.216, 0.639, 13.496], [8.959, 8.053, 3.16], [4.998, 5.691, 14.02], [1.744, 13.625, 5.563], [1.24, 12.524, 12.444], [8.131, 10.993, 9.305], [0.571, 5.951, 4.524], [10.439, 11.419, 1.787], [12.236, 12.294, 11.685], [8.751, 11.101, 6.872], [1.906, 5.837, 13.647], [6.177, 8.019, 8.827], [1.785, 0.873, 7.192], [5.912, 10.084, 2.126], [13.165, 4.83, 7.533], [8.104, 5.209, 9.914], [12.431, 11.005, 13.786], [2.204, 5.819, 7.72], [2.081, 3.445, 12.927]], "Sb": [[11.548, 6.473, 8.908], [4.278, 5.028, 1.972], [10.653, 13.627, 4.768], [5.262, 12.16, 13.19], [4.406, 1.683, 7.061], [7.66, 1.273, 14.282]], "Te": [[5.07, 13.793, 5.406], [14.498, 8.463, 10.036], [2.646, 10.0, 7.245], [5.623, 14.141, 8.725], [0.138, 3.749, 9.301], [4.915, 9.494, 14.415], [6.793, 0.866, 3.952], [7.564, 2.507, 6.089], [12.831, 5.01, 3.961], [6.178, 10.281, 6.103], [0.806, 2.751, 5.691], [10.213, 4.472, 11.375], [11.666, 14.291, 2.097], [8.888, 8.454, 6.456], [14.029, 11.593, 4.136], [11.521, 10.091, 10.191], [1.073, 12.46, 1.616], [13.637, 3.745, 11.919], [13.342, 2.936, 0.445], [0.082, 12.402, 8.792], [9.216, 9.21, 0.828], [11.709, 8.189, 6.617], [13.757, 14.331, 13.534], [11.518, 11.681, 7.484], [7.555, 5.166, 14.146], [8.044, 8.566, 12.169], [9.024, 2.319, 1.944], [12.122, 1.394, 7.728], [3.782, 3.995, 5.031], [4.358, 3.74, 9.287], [14.056, 6.413, 12.971], [2.924, 13.543, 14.23], [10.003, 1.706, 11.065], [8.595, 14.163, 6.919], [10.805, 5.725, 0.471], [13.657, 1.119, 3.763], [9.746, 12.926, 12.437], [11.158, 1.967, 5.218], [3.31, 7.573, 6.043], [2.234, 0.464, 10.888], [5.488, 7.743, 11.333], [11.301, 8.826, 12.751], [2.343, 8.388, 1.997], [6.862, 13.42, 0.76], [3.685, 10.283, 3.545], [8.668, 11.916, 3.668], [3.145, 11.02, 11.068], [6.342, 4.99, 5.569], [2.307, 7.112, 10.006], [6.841, 2.92, 10.135], [1.96, 0.122, 3.189], [5.215, 0.175, 11.421], [9.417, 5.06, 7.635], [13.064, 8.583, 2.156], [4.698, 2.337, 1.173], [0.38, 10.369, 13.841], [6.357, 7.663, 3.095], [13.855, 0.784, 10.965]]}}, "structure_relaxed_by_dft": {"cubic_cell_side_angstrom": 14.735, "positions_angstrom": {"As": [[2.654, 13.111, 9.318], [5.995, 10.41, 9.149], [1.5, 4.917, 1.337], [0.216, 6.707, 6.723], [9.68, 5.57, 2.883], [1.274, 2.704, 0.239], [8.473, 8.096, 9.89], [10.83, 13.802, 8.5], [12.133, 10.266, 3.768], [4.513, 3.597, 13.313], [13.944, 13.734, 6.18], [13.284, 5.535, 1.29], [0.665, 8.4, 3.793], [0.044, 9.916, 7.485], [7.557, 4.514, 2.104], [10.175, 0.589, 13.672], [9.031, 7.999, 3.24], [4.919, 5.876, 14.198], [2.458, 13.809, 5.265], [1.084, 12.422, 12.482], [8.457, 10.576, 9.63], [0.645, 5.958, 4.367], [10.581, 11.411, 2.104], [12.454, 12.563, 12.077], [9.0, 10.58, 7.152], [1.919, 6.016, 13.871], [6.123, 7.909, 9.016], [1.957, 0.736, 7.044], [6.138, 10.198, 2.089], [13.5, 4.852, 7.479], [8.209, 5.149, 9.949], [12.417, 11.061, 14.037], [2.435, 5.992, 7.564], [2.024, 3.774, 12.828]], "Sb": [[11.996, 6.415, 9.072], [4.085, 5.1, 2.024], [9.691, 14.222, 4.646], [5.119, 12.465, 13.486], [4.514, 1.755, 7.174], [7.598, 1.141, 14.342]], "Te": [[5.123, 13.656, 5.261], [14.515, 8.635, 9.9], [2.661, 10.208, 7.2], [5.251, 13.979, 9.241], [0.427, 3.833, 9.212], [5.084, 9.679, 14.489], [6.81, 0.88, 3.95], [7.625, 2.533, 6.101], [12.896, 5.287, 3.888], [6.454, 10.497, 6.554], [0.9, 2.702, 5.72], [10.019, 4.658, 11.808], [11.596, 14.28, 2.307], [9.129, 7.995, 6.712], [14.379, 11.71, 4.312], [11.807, 10.195, 10.172], [1.01, 12.714, 1.699], [13.721, 4.406, 11.553], [13.366, 3.081, 0.29], [14.439, 12.303, 8.594], [9.507, 9.204, 0.968], [11.896, 8.015, 6.687], [13.549, 14.512, 13.613], [11.593, 12.555, 6.287], [7.469, 5.206, 14.302], [7.637, 8.587, 12.364], [9.011, 2.294, 1.841], [12.35, 1.214, 7.992], [3.853, 3.852, 5.035], [4.495, 3.621, 9.336], [14.294, 6.762, 12.86], [2.614, 13.768, 14.253], [10.223, 1.893, 11.352], [8.495, 14.299, 7.51], [10.758, 5.641, 0.518], [13.406, 1.077, 3.961], [9.854, 13.165, 12.242], [11.329, 2.155, 5.629], [3.403, 7.869, 5.921], [2.062, 0.525, 10.797], [5.183, 7.484, 11.461], [11.166, 9.131, 12.639], [2.586, 8.539, 1.985], [6.808, 13.483, 0.926], [3.887, 10.636, 3.375], [8.649, 11.639, 3.876], [2.99, 11.178, 11.123], [6.397, 5.018, 5.525], [2.345, 7.206, 9.872], [6.974, 2.752, 10.243], [1.792, 0.354, 3.081], [5.802, 0.269, 11.755], [9.832, 4.725, 7.942], [13.379, 8.703, 2.07], [4.605, 2.494, 0.998], [0.302, 10.442, 14.104], [6.425, 7.7, 3.035], [14.075, 0.902, 11.115]]}}, "run_times": ["melt and quench on a learned NEP in LAMMPS, and an anneal on PET-MAD-S 1.6, 6 runs (98 to 102 atoms): 1,138 to 1,209 s each on 4 vCPUs (AMD EPYC).", "r²SCAN+rVV10 relaxation in VASP, 6 runs (98 to 102 atoms): 1,465 to 2,912 s each on 16 vCPUs (AMD EPYC, Intel Xeon).", "r²SCAN response to a field in VASP, with no result, 3 runs: 80 to 17,025 s each on 16 vCPUs (AMD EPYC, Intel Xeon).", "r²SCAN+rVV10 elastic constants in VASP, 6 runs (98 to 102 atoms): 906 to 1,955 s each on 16 vCPUs (AMD EPYC, Intel Xeon).", "HSE06 levels in VASP, 4 runs (98 to 102 atoms): 209 to 349 s each on 16 vCPUs (AMD EPYC, Intel Xeon).", "r²SCAN optical spectrum in VASP, 4 runs (98 to 102 atoms): 495 to 674 s each on 16 vCPUs (AMD EPYC, Intel Xeon).", "r²SCAN response to a field in VASP (98 atoms): 4,490 s on 16 vCPUs (AMD EPYC)."]}